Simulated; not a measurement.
{"formula": "CdGeO3", "space_group": "R-3", "property": "effective masses", "method": {"name": "r²SCAN without spin–orbit coupling or phonons, as the bare bands' conductivity masses, averaged over each edge's carriers at 300 K", "program": "The DFT code and BoltzTraP2 26.3.1", "known_error": "We have no test on bands as narrow as its holes', whose masses depend strongly on the functional, and whose real carriers often hop as small polarons, while in our tests the electrons' masses of 12 semiconductors were 8% off HSE06's."}, "notes": ["A carrier's mass is the harmonic mean over directions.", "The distance to the next band is the least at one k-point, among the states within 0.1 eV of the edge.", "Coordinates of k are in the reciprocal axes of the conventional cell.", "The remaining notes are on the crystal's structure and ground state.", "The measured crystal that matches it was made under high pressure, and may be only metastable at normal pressure.", "A real form can lie above another if it is made at high pressure or temperature. DFT can also misrank two forms, as r²SCAN puts rutile above anatase, and hcp Co above bcc.", "The gap of an oxide of Zn, Cd, In or tetravalent Sn in r²SCAN is often half the real one."], "caution": "The crystal's structure or ground state is in some doubt; see the notes after the results.", "structure": {"cell": {"a": 5.111, "c": 15.016}, "sites": [["Cd", "6c", 0, 0, 0.1336], ["Ge", "6c", 0, 0, 0.3405], ["O", "18f", 0.0103, 0.3933, 0.929]], "relaxed_in": "r²SCAN", "starting_structure": "a measured one from the Crystallography Open Database"}, "values": {"electron_mass_mₑ": 0.23, "electron_masses_by_direction_mₑ": {"in the ab plane": 0.24, "along c": 0.22}, "electron_density_of_states_mass_mₑ": 0.23, "effective_density_of_conduction_states_at_300_K_per_cm3": 2.7e+18, "conduction_bottom_at": "Γ", "distance_to_the_next_conduction_band_eV": 4.2, "hole_mass_mₑ": 3.0, "hole_masses_by_direction_mₑ": {"in the ab plane": 3.6, "along c": 2.3}, "hole_density_of_states_mass_mₑ": 11, "effective_density_of_valence_states_at_300_K_per_cm3": 9.4e+20, "valence_top_at": "near k = (0.2, 0.42, 0.31)", "distance_to_the_next_valence_band_eV": 0.0}, "ground_state": {"method": "r²SCAN", "program": "dft", "energy_above_hull_meV_per_atom": 12, "magnetic_order": "none"}, "notes_on_the_results": {"notes": ["The remaining notes are on the crystal's structure and ground state.", "Another structure of this formula, one from the Materials Project in space group I4_1/a, lies 7 meV per atom below the crystal."]}, "run_times": {"this_property": ["r²SCAN single point with band energies, 2 runs (10 atoms, 98 k-points): 7 s (bands at 1 k-point) and 12 s (bands at 78 k-points) on 4 vCPUs (AMD EPYC).", "r²SCAN single point with band energies, 4 runs (10 atoms, 98 k-points): from 9 s to 10 s (both of those: bands at 320 k-points) on 16 vCPUs (AMD EPYC), summing to 39 s.", "BoltzTraP2, band interpolation and Boltzmann transport (10 atoms, 6 bands, 601 irreducible k-points): 10 s on 4 vCPUs (AMD EPYC).", "Together these used 12 vCPU-minutes."]}}